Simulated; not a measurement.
{"formula": "Ba2GaWO6", "space_group": "R-3m", "property": "magnetic ground state among collinear orders", "method": {"name": "r²SCAN+U (U = 3 eV on W)", "program": "dft", "known_error": "On oxides and halides with a U in our tests, it told rightly whether a magnet has a net moment or is an antiferromagnet in 158 of 184, missed measured ordered moments by 0.3 μB on average, and gave an order to 10 of 11 that really have none. Its competing phases and elements may have used any of our builds. Put on one zero, their energies agreed within 0.13 meV per atom in nine of ten, but about one magnetic run in fifty ended in another state."}, "notes": ["The moments are spins alone, and a site's is that within a sphere whose radius is about 0.4 of its atom's shortest bond. That holds only a third to three quarters of a 4d or 5d ion's spin.", "A label such as W1 counts that element's sites, in the structure's order.", "The values with spin–orbit coupling rest on a further run, with no atom moved and the spins started along c. All the others leave it out.", "The gap in r²SCAN+U may be too narrow, but a U on Mo or W can also open a gap in a crystal that is really a metal.", "The magnetic orders were compared without spin–orbit coupling, which is strong on W, and can change which is lowest.", "A U can give moments to a compound with one d electron that really has none, as it does the metal SrVO₃, and VO₂, whose ions really pair."], "caution": "Some of these results are doubtful; see the notes after them.", "values": {"magnetic_order": "ferromagnetic", "kind_of_order_is_decided_in_this_method": true, "net_moment_μB_per_formula_unit": 1.0, "magnetisation_T": 0.085, "site_moments_μB": {"W1": 0.47, "W2": 0.46}, "with_spin_orbit": {"sizes_of_spin_moments_μB": {"W": 0.43}, "net_spin_moment_μB_per_formula_unit": 0.93}, "without_it_on_the_same_k_points": {"sizes_of_spin_moments_μB": {"W": 0.46}, "net_spin_moment_μB_per_formula_unit": 1.0}, "list_of_orders": [{"order": "parallel spins", "energy_meV_per_magnetic_atom": 0}, {"order": "spins opposed in half of the W1–W2 pairs at 5.77 Å, 2/3 of the W1–W1 pairs at 5.81 Å and none of the W2–W2 pairs at 5.81 Å", "energy_meV_per_magnetic_atom": 0.5}, {"order": "spins opposed in 1/3 of the W1–W2 pairs at 5.77 Å, 2/3 of the W1–W1 pairs at 5.81 Å and 2/3 of the W2–W2 pairs at 5.81 Å", "energy_meV_per_magnetic_atom": 0.6}, {"order": "spins opposed in all of the W1–W2 pairs at 5.77 Å, none of the W1–W1 pairs at 5.81 Å and none of the W2–W2 pairs at 5.81 Å", "energy_meV_per_magnetic_atom": 2.6}]}, "structure": {"cell": {"a": 5.806, "c": 28.214}, "sites": [["Ba", "6c", 0, 0, 0.1278], ["Ba", "6c", 0, 0, 0.2832], ["Ga", "6c", 0, 0, 0.405], ["W", "3a", 0, 0, 0], ["W", "3b", 0, 0, 0.5], ["O", "18h", 0.1534, 0.8466, 0.4565], ["O", "18h", 0.1647, 0.8353, 0.0388]], "relaxed_in": "r²SCAN+U (U = 3 eV on W)", "starting_structure": "a calculated one from the Alexandria database"}, "ground_state": {"method": "r²SCAN+U", "program": "dft", "energy_above_hull_meV_per_atom": 86}, "notes_on_the_results": {"notes": ["By their coarse meshes of k-points, the list's energies can be several meV off.", "The lowest calculated mixture of competing phases rests on the fitted energy of W, with which that metal's compounds are usually off by 0.1 eV for each of its atoms, and seldom by over 0.3. Alloys and other metal-rich compounds of W are left out in r²SCAN+U, and one of them might lower the mixture.", "This is the lowest state found from eight collinear starts. The list's distances and energies, per W, are from rougher runs with fewer k-points, on the structure relaxed from parallel spins. With the full k-points, and relaxed only where that promised a gain, the best other state (spins opposed in 1/3 of the W1–W2 pairs at 5.77 Å, 2/3 of W1–W1 at 5.81 Å and 2/3 of W2–W2 at 5.81 Å) lies 0.7 meV per W higher. The list leaves out further states, from +0.8 up.", "The electrons with a U may settle in several states, and this is the lowest that a search found in this cell."]}}